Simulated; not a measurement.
{"formula": "TaGa3", "space_group": "Imm2", "property": "Bader charges", "method": {"name": "r²SCAN, with Bader's analysis of the density", "program": "our DFT code", "known_error": "In our tests on over 100 crystals, our DFT code's and VASP's mean charges of an element differed by 0.01 e in the median, and by about 0.3 e at most, in perchlorates, where our DFT code's match a calculation with all the electrons."}, "notes": ["A Bader charge is not an oxidation state: in a salt it's usually smaller, and in an alloy it also counts how the atoms share the space.", "Our own script averages the atoms' charges, and gives any maximum of the density on a bond between two like atoms of a non-metal or metalloid to those atoms.", "Electrons between the atoms, as in an electride, count as an atom's unless the density has a maximum there.", "The values leave out spin–orbit coupling."], "values": {"mean_charges_e": {"Ta": 0.68, "Ga": -0.23}, "mean_basin_volumes_Å3": {"Ta": 16.5, "Ga": 16.1}}, "structure": {"cell": {"a": 2.934, "b": 9.133, "c": 4.839}, "sites": [["Ta", "2a", 0, 0, 0], ["Ga", "2b", 0, 0.5, 0.0142], ["Ga", "4d", 0, 0.2554, 0.6794]], "relaxed_in": "r²SCAN", "starting_structure": "a calculated one from the Alexandria database"}, "ground_state": {"method": "r²SCAN", "program": "our DFT code", "energy_above_hull_meV_per_atom": 102, "magnetic_order": "none"}, "notes_on_the_results": {"notes": ["The remaining notes are on the crystal's structure and ground state.", "Another structure of this formula, one from the Materials Project in space group I4/mmm, lies 96 meV per atom below the crystal."]}, "run_times": {"this_property": ["Our DFT code, r²SCAN single point with Bader charges (4 atoms, 3,456 k-points): 74 s on 4 vCPUs (Intel Xeon)."]}}